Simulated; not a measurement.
{"formula": "Zr5Ru4Cu", "space_group": "P4/mmm", "property": "Bader charges", "method": {"name": "r²SCAN, with Bader's analysis of the density", "program": "our DFT code", "known_error": "In our tests on over 100 crystals, our DFT code's and VASP's mean charges of an element differed by 0.01 e in the median, and by about 0.3 e at most, in perchlorates, where our DFT code's match a calculation with all the electrons."}, "notes": ["Sites are numbered by element in the order of the structure's list, and are given only where an element's atoms differ by 0.05 e or more.", "A Bader charge is not an oxidation state: in a salt it's usually smaller, and in an alloy it also counts how the atoms share the space.", "Our own script averages the atoms' charges, and gives any maximum of the density on a bond between two like atoms of a non-metal or metalloid to those atoms.", "Electrons between the atoms, as in an electride, count as an atom's unless the density has a maximum there."], "structure": {"cell": {"a": 3.246, "c": 16.436}, "sites": [["Zr", "1a", 0, 0, 0], ["Zr", "2g", 0, 0, 0.1995], ["Zr", "2g", 0, 0, 0.3992], ["Ru", "2h", 0.5, 0.5, 0.0996], ["Ru", "2h", 0.5, 0.5, 0.2991], ["Cu", "1d", 0.5, 0.5, 0.5]], "relaxed_in": "r²SCAN", "starting_structure": "a calculated one from the Alexandria database"}, "values": {"mean_charges_e": {"Zr": 1.51, "Ru": -1.58, "Cu": -1.2}, "charges_of_unlike_sites_e": {"Zr1": 1.55, "Zr2": 1.54, "Zr3": 1.45}, "mean_basin_volumes_Å3": {"Zr": 13.5, "Ru": 21.8, "Cu": 18.6}}, "ground_state": {"method": "r²SCAN", "program": "our DFT code", "energy_above_hull_meV_per_atom": 16, "magnetic_order": "none"}, "run_times": {"this_property": ["Our DFT code, r²SCAN single point with Bader charges (10 atoms, 484 k-points): 26 s on 4 vCPUs (AMD EPYC)."]}}